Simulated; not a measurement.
{"material": "amorphous SiO₂/largely crystalline HfO₂ with an oxide layer of 75% Ta and 25% Zr", "family": "dipole layers between amorphous silica and largely crystalline hafnia", "design": {"dopant": "Zr", "codopant": "Ta", "share": 75}, "added_cations_1e14_per_cm2": {"Ta": 5.44, "Zr": 1.81}, "method": "Learned potentials made this structure. NEP89 quenched the two films, and PET-MAD relaxed them, and then, with every mass set to 25 u, melted the middle of the stack at 5000 K, held it at 3200 K for 4.5 ps, cooled it to 1400 K in 9 ps and then to 100 K, and relaxed it. r²SCAN at 500 eV (PAW, Γ point, dipole correction) then relaxed it for up to 12 steps, towards 0.12 eV/Å. Atoms tagged 0 stayed where the potentials put them, and those tagged 2 moved as one body. The undoped stacks' and crystalline oxides' values were calculated beforehand in the DFT code, with the same PAW files. A threshold shift is the vacuum step of a blank, which is the same stack with a layer of HfO₂, less this stack's.", "check_against_measurements": "This method missed its check: for six elements, differences between mean shifts were 0.32 V off, where 0.25 was allowed and predicting no change gives 0.44. That supports a large change's direction, and not its size. The other quantities are unchecked. No measured shift was compared for Zr.", "limits": "There is no silicon channel, gate metal or fixed charge, and the layer was put at the interface by hand. The potentials have no explicit long-range electrostatics. PET-MAD's energies favour large dipoles more than r²SCAN's do, so it probably exaggerates differences between layers. The slab's free faces can set its gap. The melt's height is fixed by an assumed volume for each oxide, which the added thickness mostly repeats.", "note": "This is one small glass. Its step scatters from glass to glass by 0.6 to 1.2 V, depending on the layer, so only the mean of many is a prediction. A state's shares are as the DFT code divides it among the atoms, and another division would give other shares.", "zero_of_the_shifts": "The blank only adds HfO₂ to HfO₂, which should shift nothing, yet its vacuum step lies 0.26 ± 0.05 V from that of the stack with no layer, for an unknown cause. So the zero of these shifts is unsure by about that much, and those from the blank were mostly more negative than the measured ones. This layer's mean shift is negative from the blank and positive from the stack with no layer, so the calculation doesn't show which way it moves a threshold.", "threshold_shift_of_all_cells_V": {"mean": -0.092, "standard_error": 0.071, "cells": 126, "mean_from_the_stack_with_no_layer": 0.18}, "r2SCAN": {"vacuum_step_hafnia_less_silica_eV": -1.149, "slab_gap_eV": 4.078, "highest_filled_state_shares": {"Si": 0.0, "O": 0.95, "Hf": 0.05, "Ta": 0.0, "Zr": 0.0}, "lowest_empty_state_shares": {"Si": 0.01, "O": 0.34, "Hf": 0.07, "Ta": 0.52, "Zr": 0.07}, "threshold_shift_V": -0.683, "largest_force_left_eV_per_angstrom": 0.078, "dopants": {"Ta": {"effective_coordination_number": 5.13, "oxygen_bond_angstrom": 1.942, "share_of_its_oxygens_on_Si": 0.21, "share_of_its_oxygens_on_Hf": 0.54}, "Zr": {"effective_coordination_number": 5.2, "oxygen_bond_angstrom": 2.066, "share_of_its_oxygens_on_Si": 0.27, "share_of_its_oxygens_on_Hf": 0.36}}, "Si_O_Si_bridges": 44, "oxygens_on_one_Si": 8, "O_O_bonds": 0}, "structure_from_the_learned_potentials": {"cell_angstrom": [10.5, 10.5, 30.0], "elements": "Si O O O O Si O Si O O O O O O O O Si O O O O Si Si O Si Si Si Si O O O O O O O O O Si O O O Si Si O O O Si O Si Si Si Si O O Si O O O O O O O Si Si O O Si Si O Si O O Hf O O O Hf O O Hf O Hf Hf Hf O O O Hf Hf Hf O O O O O O O O O O O Hf O Hf Hf O O O Hf Hf O Hf O Hf O O O O O Hf Hf O O O O O Hf O O O O Hf Hf O Hf O O O O O O O Hf Hf O Ta Ta O Ta Ta O O O O Ta Zr O Zr O O O O O O O O O O O O Ta", "tags": "111110011001101000000000011101110111111111001001100110110110101100000001212111111121211212121212122122221121111111212222212221112212211122221222111111111111111111111111111", "positions_angstrom": [[1.575, 9.36, 11.555], [1.877, 0.932, 16.514], [2.912, 5.85, 18.14], [2.106, 7.774, 11.477], [4.054, 0.167, 10.457], [8.188, 0.898, 6.981], [1.486, 5.811, 5.332], [3.923, 0.658, 11.986], [4.816, 5.469, 16.071], [5.612, 6.841, 7.329], [10.018, 4.666, 8.592], [8.201, 3.252, 10.289], [9.302, 4.503, 13.56], [2.063, 1.444, 7.952], [8.82, 9.149, 10.455], [3.98, 1.221, 6.004], [5.26, 0.381, 6.574], [0.76, 6.857, 7.648], [5.217, 0.581, 8.175], [10.128, 4.132, 6.085], [8.543, 2.496, 7.308], [6.962, 6.324, 8.127], [1.515, 7.2, 6.242], [6.756, 0.891, 6.169], [4.861, 9.972, 9.283], [2.076, 6.095, 11.403], [9.55, 2.376, 10.699], [1.72, 3.932, 15.638], [9.312, 0.175, 6.007], [3.592, 2.263, 11.95], [7.633, 5.362, 11.731], [3.378, 5.083, 11.73], [3.102, 7.544, 6.455], [0.096, 9.472, 12.246], [5.625, 3.7, 11.043], [2.656, 10.204, 12.545], [6.254, 9.403, 9.907], [0.268, 4.211, 12.935], [1.462, 10.22, 10.154], [10.403, 1.765, 9.434], [6.607, 5.397, 9.408], [6.519, 10.184, 13.647], [1.259, 4.335, 6.046], [4.125, 8.691, 8.59], [1.622, 5.741, 9.892], [7.865, 5.227, 7.262], [2.407, 1.551, 6.322], [9.362, 0.887, 16.472], [8.138, 5.55, 13.231], [0.943, 5.465, 8.469], [9.067, 4.085, 7.341], [7.728, 9.16, 9.279], [5.302, 0.308, 12.76], [0.387, 9.993, 7.871], [9.103, 9.99, 11.807], [1.157, 3.599, 14.141], [1.448, 0.438, 5.626], [9.08, 1.092, 11.551], [10.336, 7.246, 16.585], [7.754, 7.709, 8.56], [0.061, 3.242, 11.644], [8.077, 10.421, 8.326], [7.028, 4.379, 10.595], [4.335, 3.744, 12.052], [0.643, 8.482, 5.689], [5.111, 9.277, 6.25], [0.287, 9.986, 6.248], [4.492, 8.036, 7.133], [2.027, 2.975, 5.588], [0.948, 0.635, 8.873], [1.867, 4.512, 7.549], [0.922, 5.612, 12.437], [8.395, 9.743, 23.129], [4.016, 0.144, 18.161], [4.514, 9.736, 24.615], [5.702, 2.354, 20.568], [1.037, 1.127, 20.923], [3.609, 2.727, 18.531], [4.909, 8.041, 16.853], [0.359, 1.566, 17.725], [6.399, 6.215, 21.48], [2.065, 9.27, 19.136], [0.56, 0.981, 24.226], [7.831, 6.442, 18.469], [7.28, 0.994, 22.846], [9.095, 6.293, 20.806], [9.547, 5.245, 18.281], [5.812, 0.989, 24.24], [9.573, 4.343, 20.157], [3.152, 6.227, 23.135], [3.011, 10.23, 20.939], [1.705, 9.729, 24.654], [8.195, 2.9, 21.086], [4.514, 6.23, 24.617], [4.96, 5.103, 19.677], [1.707, 6.226, 24.654], [0.594, 9.721, 20.699], [6.96, 6.242, 24.668], [1.71, 2.727, 24.653], [7.271, 6.566, 16.611], [4.564, 4.486, 22.652], [0.563, 7.979, 24.23], [4.561, 0.984, 22.654], [0.562, 4.479, 24.229], [2.536, 9.496, 15.355], [3.142, 6.094, 21.061], [4.518, 2.738, 24.609], [1.04, 4.739, 19.681], [7.403, 1.062, 20.291], [9.703, 8.248, 20.431], [7.575, 4.629, 19.411], [4.095, 1.217, 20.02], [5.526, 2.245, 16.567], [3.032, 4.442, 19.7], [9.807, 0.993, 22.642], [2.784, 2.627, 21.004], [9.812, 7.988, 22.647], [4.565, 7.978, 22.657], [9.765, 9.742, 24.6], [5.811, 4.489, 24.242], [8.398, 6.242, 23.135], [0.787, 3.387, 16.865], [7.283, 7.99, 22.849], [6.96, 2.74, 24.662], [6.957, 9.74, 24.659], [8.409, 9.858, 20.965], [6.346, 4.28, 20.894], [5.788, 10.384, 19.939], [2.034, 0.979, 22.838], [9.766, 6.237, 24.608], [1.846, 0.905, 19.123], [8.396, 2.743, 23.131], [3.15, 9.73, 23.136], [0.24, 9.933, 18.02], [4.861, 7.027, 20.593], [8.85, 8.13, 18.628], [9.809, 4.491, 22.646], [2.038, 7.977, 22.845], [7.282, 4.496, 22.851], [2.034, 4.478, 22.84], [7.787, 1.64, 18.474], [9.768, 2.739, 24.602], [5.813, 7.986, 24.244], [3.15, 2.73, 23.131], [0.569, 9.498, 15.081], [7.512, 1.445, 16.515], [3.699, 1.635, 16.76], [6.023, 8.704, 14.232], [7.281, 7.499, 14.978], [9.994, 9.041, 16.512], [8.296, 8.895, 15.662], [6.3, 7.667, 19.164], [7.636, 3.203, 15.849], [3.177, 7.69, 14.782], [5.47, 9.209, 18.273], [5.775, 3.926, 15.295], [8.571, 7.081, 13.616], [0.836, 6.062, 17.919], [4.04, 0.304, 15.42], [0.902, 7.576, 19.346], [7.858, 9.772, 12.808], [3.883, 8.37, 19.376], [10.34, 2.298, 19.722], [6.628, 10.201, 17.258], [1.854, 5.54, 15.91], [3.198, 3.223, 15.742], [4.938, 3.758, 13.544], [2.333, 8.461, 17.101], [6.976, 0.725, 14.778], [6.884, 5.509, 14.279], [3.537, 6.769, 16.397]]}, "structure_after_r2SCAN": {"cell_angstrom": [10.5, 10.5, 30.0], "elements": "Si O O O O Si O Si O O O O O O O O Si O O O O Si Si O Si Si Si Si O O O O O O O O O Si O O O Si Si O O O Si O Si Si Si Si O O Si O O O O O O O Si Si O O Si Si O Si O O Hf O O O Hf O O Hf O Hf Hf Hf O O O Hf Hf Hf O O O O O O O O O O O Hf O Hf Hf O O O Hf Hf O Hf O Hf O O O O O Hf Hf O O O O O Hf O O O O Hf Hf O Hf O O O O O O O Hf Hf O Ta Ta O Ta Ta O O O O Ta Zr O Zr O O O O O O O O O O O O Ta", "tags": "111110011001101000000000011101110111111111001001100110110110101100000001212111111121211212121212122122221121111111212222212221112212211122221222111111111111111111111111111", "positions_angstrom": [[1.535, 9.398, 11.552], [1.638, 1.286, 16.368], [2.718, 6.157, 17.963], [2.1, 7.837, 11.449], [3.998, 0.159, 10.423], [8.188, 0.898, 6.981], [1.486, 5.811, 5.332], [3.853, 0.746, 11.916], [4.552, 5.93, 15.661], [5.612, 6.841, 7.329], [10.018, 4.666, 8.592], [8.166, 3.266, 10.271], [9.236, 4.693, 13.562], [2.063, 1.444, 7.952], [8.798, 9.165, 10.475], [3.98, 1.221, 6.004], [5.26, 0.381, 6.574], [0.76, 6.857, 7.648], [5.217, 0.581, 8.175], [10.128, 4.132, 6.085], [8.543, 2.496, 7.308], [6.962, 6.324, 8.127], [1.515, 7.2, 6.242], [6.756, 0.891, 6.169], [4.861, 9.972, 9.283], [2.049, 6.164, 11.382], [9.536, 2.418, 10.679], [1.57, 4.232, 15.578], [9.312, 0.175, 6.007], [3.501, 2.341, 11.812], [7.634, 5.438, 11.675], [3.346, 5.16, 11.71], [3.102, 7.544, 6.455], [0.063, 9.492, 12.25], [5.608, 3.756, 11.063], [2.58, 10.316, 12.526], [6.249, 9.412, 9.91], [0.17, 4.346, 12.902], [1.435, 10.236, 10.15], [10.416, 1.796, 9.427], [6.577, 5.397, 9.386], [6.425, 10.317, 13.578], [1.259, 4.335, 6.046], [4.125, 8.691, 8.59], [1.621, 5.772, 9.876], [7.865, 5.227, 7.262], [2.407, 1.551, 6.322], [9.121, 1.154, 16.394], [8.04, 5.695, 13.2], [0.943, 5.465, 8.469], [9.067, 4.085, 7.341], [7.723, 9.163, 9.285], [5.251, 0.473, 12.661], [0.387, 9.993, 7.871], [9.071, 10.034, 11.816], [1.067, 3.744, 14.105], [1.448, 0.438, 5.626], [9.103, 1.127, 11.531], [10.193, 7.568, 16.473], [7.754, 7.709, 8.56], [-0.022, 3.342, 11.637], [8.077, 10.421, 8.326], [7.013, 4.411, 10.591], [4.268, 3.799, 12.001], [0.643, 8.482, 5.689], [5.111, 9.277, 6.25], [0.287, 9.986, 6.248], [4.492, 8.036, 7.133], [2.027, 2.975, 5.588], [0.948, 0.635, 8.873], [1.867, 4.512, 7.549], [0.859, 5.718, 12.378], [8.168, 10.096, 22.991], [3.775, 0.454, 18.063], [4.288, 10.089, 24.477], [5.49, 2.699, 20.475], [0.82, 1.475, 20.788], [3.442, 3.041, 18.443], [4.728, 8.334, 16.723], [0.117, 1.877, 17.614], [6.203, 6.561, 21.34], [1.856, 9.608, 19.002], [0.334, 1.334, 24.088], [7.615, 6.754, 18.402], [7.053, 1.347, 22.708], [8.867, 6.661, 20.626], [9.34, 5.578, 18.165], [5.585, 1.342, 24.101], [9.373, 4.673, 20.031], [2.925, 6.58, 22.997], [2.786, 10.576, 20.809], [1.479, 10.082, 24.515], [7.987, 3.235, 20.957], [4.288, 6.584, 24.479], [4.761, 5.461, 19.537], [1.48, 6.579, 24.516], [0.382, 10.069, 20.575], [6.733, 6.596, 24.529], [1.483, 3.081, 24.515], [7.002, 6.648, 16.561], [4.338, 4.839, 22.514], [0.336, 8.332, 24.092], [4.334, 1.337, 22.516], [0.335, 4.832, 24.091], [2.204, 9.894, 15.195], [2.938, 6.43, 20.925], [4.291, 3.091, 24.47], [0.842, 5.075, 19.567], [7.178, 1.398, 20.174], [9.502, 8.606, 20.273], [7.373, 4.942, 19.297], [3.896, 1.557, 19.922], [5.312, 2.507, 16.48], [2.837, 4.784, 19.548], [9.581, 1.346, 22.504], [2.559, 2.98, 20.877], [9.585, 8.341, 22.508], [4.338, 8.332, 22.519], [9.538, 10.096, 24.462], [5.584, 4.842, 24.103], [8.171, 6.595, 22.997], [0.63, 3.722, 16.815], [7.056, 8.344, 22.711], [6.734, 3.093, 24.523], [6.73, 10.093, 24.52], [8.194, 10.197, 20.821], [6.123, 4.619, 20.765], [5.567, 10.731, 19.816], [1.807, 1.332, 22.7], [9.539, 6.59, 24.47], [1.621, 1.253, 18.987], [8.169, 3.096, 22.992], [2.924, 10.083, 22.998], [0.017, 10.263, 17.932], [4.655, 7.384, 20.486], [8.653, 8.476, 18.443], [9.582, 4.844, 22.508], [1.811, 8.331, 22.707], [7.055, 4.849, 22.713], [1.807, 4.832, 22.702], [7.57, 1.957, 18.361], [9.541, 3.092, 24.464], [5.586, 8.339, 24.106], [2.923, 3.084, 22.993], [0.219, 9.839, 15.038], [7.279, 1.724, 16.399], [3.48, 1.908, 16.674], [5.842, 8.856, 14.099], [7.01, 7.603, 14.921], [9.678, 9.323, 16.484], [7.979, 9.002, 15.656], [6.112, 8.029, 19.064], [7.396, 3.47, 15.715], [2.851, 8.086, 14.63], [5.233, 9.51, 18.151], [5.516, 4.211, 15.252], [8.384, 7.24, 13.611], [0.635, 6.356, 17.786], [3.791, 0.616, 15.303], [0.699, 7.909, 19.2], [7.797, 9.894, 12.793], [3.664, 8.684, 19.253], [10.114, 2.637, 19.587], [6.386, 10.525, 17.17], [1.633, 5.853, 15.753], [3.074, 3.592, 15.745], [4.796, 3.768, 13.517], [2.158, 8.87, 16.958], [6.83, 0.887, 14.7], [6.713, 5.627, 14.144], [3.282, 7.155, 16.2]]}, "run_times": ["melt and quench of 2 cells with the learned potential PET-MAD, 64 runs (171 atoms): 2,105 to 7,622 s each on 4 vCPUs (AMD EPYC, Intel Xeon).", "r²SCAN relaxation, 127 runs (171 atoms): 131 to 678 s each on 16 vCPUs (AMD EPYC, Intel Xeon).", "HSE06 single point, 4 runs (171 atoms): 549 to 724 s each on 16 vCPUs (AMD EPYC)."]}